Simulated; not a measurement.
{"formula": "HfZr4N4", "space_group": "I4/m", "property": "vacancy", "of": {"defect": "Zr vacancy", "charge": 0}, "method": {"name": "r²SCAN supercell, relaxed in a fixed cell", "program": "dft", "known_error": "In 25 pure metals the vacancy's energy was 0.3 eV from the measured one on average and up to 1.1 eV off; no alloy or metallic compound was checked, and of magnetic compounds only two oxides, whose O vacancies were 0.3 and 0.9 eV too high."}, "notes": ["It is in a supercell of 72 atoms that repeats every 10.1 Å.", "In the compound the chemical potential of Zr is at most its element's, and wherever it is lower, the vacancy costs less by as much.", "The values leave out spin–orbit coupling."], "caution": "Some of these results are doubtful; see the notes after them.", "values": {"formation_energy_with_its_atom_put_in_its_element_eV": 3.52, "the_same_with_no_atom_moved_eV": 4.14, "element_as": "ω-Zr (space group P6/mmm, lower in r²SCAN than its usual form)", "change_of_net_moment_muB": 0.0}, "structure": {"cell": {"a": 7.176, "c": 4.661}, "sites": [["Hf", "2a", 0, 0, 0], ["Zr", "8h", 0.193, 0.3951, 0], ["N", "8h", 0.0988, 0.7019, 0]], "relaxed_in": "r²SCAN", "starting_structure": "a calculated one from the Alexandria database"}, "ground_state": {"method": "r²SCAN", "program": "dft", "energy_above_hull_meV_per_atom": 27, "magnetic_order": "none"}, "notes_on_the_results": {"notes": ["The energy with no atom moved is rough, since it adds the gain by relaxing as found on the relaxation's coarser k-points.", "Relaxing moves the nearest atoms: 5 N by 0.09 Å outwards on average.", "The final run's finer k-points lowered the vacancy's energy by 0.08 eV, which is included. A learned potential (PET-OMat) gave DFT its first guess, and found no other low minimum by pushing the atoms around this vacancy."]}, "run_times": {"this_property": ["The learned potential PET-OMat, relaxations of a supercell with a vacancy (71 atoms, 1 defect position): 39 s on 16 vCPUs (AMD EPYC).", "r²SCAN relaxation in a fixed cell, 2 runs (16 k-points): 2.8 min (71 atoms, 6 steps) and 2.9 min (72 atoms, 4 steps) on 4 vCPUs (Intel Xeon 6975P-C).", "r²SCAN single point, 3 runs (71 atoms): from 54 s (16 k-points, spin-polarised) to 2.1 min (144 k-points) on 16 vCPUs, summing to 4.5 min.", "r²SCAN single point (9 atoms, 128 k-points): 42 s on 4 vCPUs (AMD EPYC 7R43).", "r²SCAN single point (71 atoms, 16 k-points): 5 s on one H100 GPU.", "r²SCAN single point (9 atoms, 1,152 k-points): 4 s on one H100 GPU.", "Together these used 1.8 vCPU-hours and 9 s of an H100.", "Its runs, timed or not, include those on the perfect crystal, but not any shared ones behind its element's energy."]}}